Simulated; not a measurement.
{"formula": "Ca2Ni16Ga", "space_group": "R3m", "property": "Bader charges", "method": {"name": "r²SCAN, with Bader's analysis of the density", "program": "our DFT code", "known_error": "In our tests on over 100 crystals, our DFT code's and VASP's mean charges of an element differed by 0.01 e in the median, and by about 0.3 e at most, in perchlorates, where our DFT code's match a calculation with all the electrons."}, "notes": ["Sites are numbered by element in the order of the structure's list, and are given only where an element's atoms differ by 0.05 e or more.", "A Bader charge is not an oxidation state: in a salt it's usually smaller, and in an alloy it also counts how the atoms share the space.", "Our own script averages the atoms' charges, and gives any maximum of the density on a bond between two like atoms of a non-metal or metalloid to those atoms.", "Electrons between the atoms, as in an electride, count as an atom's unless the density has a maximum there.", "The remaining notes are on the crystal's structure and ground state.", "r²SCAN can give a metal moments that are too large, or that the real one lacks, and can choose the wrong order."], "structure": {"cell": {"a": 8.269, "c": 12.001}, "sites": [["Ca", "3a", 0, 0, 0], ["Ca", "3a", 0, 0, 0.3089], ["Ni", "3a", 0, 0, 0.5539], ["Ni", "9b", 0.1646, 0.8354, 0.8302], ["Ni", "9b", 0.1663, 0.8337, 0.4848], ["Ni", "9b", 0.1688, 0.8312, 0.1396], ["Ni", "18c", -0.0003, 0.2926, 0.6509], ["Ga", "3a", 0, 0, 0.7487]], "relaxed_in": "r²SCAN", "starting_structure": "a calculated one from the Alexandria database"}, "values": {"mean_charges_e": {"Ca": 1.37, "Ni": -0.2, "Ga": 0.43}, "charges_of_unlike_sites_e": {"Ni1": -0.08, "Ni2": -0.25, "Ni3": -0.22, "Ni4": -0.23, "Ni5": -0.16}, "mean_basin_volumes_Å3": {"Ca": 12.1, "Ni": 12.5, "Ga": 12.0}}, "ground_state": {"method": "r²SCAN", "program": "our DFT code", "energy_above_hull_meV_per_atom": 29, "magnetic_order": "ferromagnetic"}, "run_times": {"this_property": ["Our DFT code, r²SCAN single point with Bader charges (19 atoms, 400 k-points, spin-polarised): 3.2 min on 16 vCPUs (Intel Xeon)."]}}